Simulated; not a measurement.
{"material": "amorphous Si₅₉B₃₂Al₉ oxynitride with 6% N", "nominal_atomic_percent": {"Al": 3.28, "B": 11.67, "N": 3.81, "O": 59.73, "Si": 21.51}, "how_its_cells_were_made": "The learned potential PET-MAD-S 1.6 cooled 6 melts of about 99 atoms (starting temperature 4100 to 4500 K) at 110 to 120 K/ps, with its pressure corrected to DFT's, to 45% of their starting temperature, and then to 300 K in a few ps. VASP, in r²SCAN+rVV10 without spin, then relaxed each glass's atoms and volume at 0 K. Springs kept the hot anions from pairing. So fast a quench leaves more disorder than a real glass has, and the composition may really crystallise or unmix.", "caution": "Some of these results are doubtful; see the notes after them.", "cell": "Number 1 of 6. One cell's values scatter about the glass's.", "atoms_in_the_cell": {"Al": 3, "B": 11, "N": 4, "O": 57, "Si": 21}, "structure": {"method": "A learned potential's quench, last relaxed in r²SCAN+rVV10 by our DFT code.", "cubic_cell_side_angstrom": 10.986, "positions_angstrom": {"Al": [[10.56, 9.34, 5.96], [6.14, 4.89, 7.23], [8.98, 1.4, 9.37]], "B": [[0.04, 3.35, 8.89], [2.81, 0.8, 6.11], [4.51, 6.28, 2.7], [7.48, 5.61, 0.71], [2.08, 3.44, 10.38], [6.54, 9.11, 10.54], [0.55, 9.05, 3.71], [10.06, 7.34, 9.27], [8.13, 5.8, 2.97], [4.01, 4.17, 8.91], [7.87, 8.59, 5.42]], "N": [[7.73, 10.08, 5.35], [7.65, 6.55, 1.8], [5.32, 7.3, 3.19], [7.5, 2.28, 10.08]], "O": [[6.0, 0.28, 3.33], [8.95, 6.55, 9.2], [4.71, 9.0, 5.33], [4.27, 6.51, 5.65], [7.41, 4.73, 3.29], [0.79, 3.14, 10.07], [0.33, 7.69, 4.0], [6.67, 2.32, 1.7], [2.76, 4.14, 9.36], [5.83, 9.89, 7.59], [4.27, 4.71, 7.56], [4.1, 0.33, 6.19], [7.79, 0.52, 8.0], [10.71, 6.0, 5.99], [1.78, 0.2, 6.78], [6.57, 6.35, 8.0], [0.06, 0.69, 2.26], [2.67, 3.07, 0.56], [1.47, 9.42, 2.77], [9.77, 0.02, 10.0], [6.12, 8.65, 0.78], [10.03, 2.5, 8.6], [3.84, 5.38, 2.25], [3.33, 9.25, 7.65], [9.19, 2.03, 1.02], [6.89, 7.65, 5.37], [6.82, 3.41, 7.72], [6.45, 2.57, 4.32], [5.42, 1.34, 8.66], [1.01, 8.69, 6.58], [8.63, 3.84, 5.45], [9.72, 10.18, 7.16], [2.52, 0.71, 1.72], [9.23, 6.16, 3.71], [0.14, 6.99, 8.5], [10.13, 8.44, 10.06], [8.08, 4.39, 0.8], [9.21, 8.08, 5.54], [9.64, 2.53, 3.5], [0.3, 3.13, 5.35], [5.07, 3.72, 9.6], [1.06, 9.93, 8.93], [4.31, 2.28, 2.65], [7.38, 8.97, 3.05], [6.35, 10.42, 10.18], [2.1, 6.11, 7.15], [9.19, 1.38, 5.84], [0.3, 4.4, 8.05], [10.84, 9.98, 4.39], [1.85, 2.99, 3.12], [6.78, 5.93, 10.57], [2.62, 1.86, 5.31], [7.12, 8.34, 9.61], [0.82, 10.02, 0.4], [6.22, 4.91, 5.53], [2.67, 4.4, 5.27], [8.56, 0.25, 2.92]], "Si": [[2.82, 2.29, 2.0], [7.38, 10.47, 3.68], [3.29, 5.43, 6.34], [1.82, 3.11, 4.73], [7.18, 3.97, 4.7], [4.49, 9.84, 6.69], [6.31, 0.01, 8.66], [5.82, 1.87, 2.99], [0.53, 5.85, 7.43], [5.3, 7.56, 4.92], [6.62, 7.89, 2.12], [10.15, 6.87, 4.77], [7.8, 2.79, 0.66], [1.24, 10.7, 1.78], [7.35, 6.77, 9.32], [9.62, 1.35, 2.42], [6.26, 2.71, 9.04], [10.9, 9.89, 10.06], [1.78, 9.72, 7.53], [9.74, 2.72, 5.09], [8.56, 0.09, 6.54]]}}, "density": {"method": "The volume that VASP's r²SCAN+rVV10 gave after the learned potential's quench.", "known_error": "It was 4% from the measured density (root mean square) in 45 oxide glasses and dense films.", "g_per_cm3": 2.2}, "thermal_conductivity": {"method": "Calculated by the harmonic theory of Allen and Feldman, in r²SCAN+rVV10 without spin, by our plane-wave PAW DFT code. That relaxed the cell's atoms again at its volume, to 0.003 eV/Å, and found its force constants by perturbation theory, at 500 eV and Γ. They were interpolated to 4×4×4 wavevectors, with the long-ranged forces of the Born charges. A mode's diffusivity sums its couplings to the others by the heat flux, and we gave that sum's delta function a Gaussian's standard deviation of 1.7 meV, which is four spacings of the lower half of the modes. The modes have Bose–Einstein statistics, and the structure is frozen at every temperature. Anharmonicity, the long free paths of sound waves, any electrons' heat and a film's interfaces are left out.", "known_error": "It usually reads low, and it failed its check on films. For about 55 bulk oxide glasses at room temperature, it gave a median 0.8 of the measured value, and 0.65 to 1.1 for eight in ten. About a quarter of those were measured as diffusivities, which we multiplied by our own heat capacities. For 19 oxide and nitride films the median was 0.8 too, but that range was 0.5 to 1.6, and it predicted the changes between one laboratory's films no better than assuming none. In–Zn and In–Ga–Zn oxides read 0.45 to 0.75, and no oxide of Hf or Zr could be checked. Other temperatures are nearly unchecked, and the cold values can be much lower still, as Si₃N₄'s was at 100 K.", "at_300_k_w_per_m_k": 0.832, "along_x_y_and_z_at_300_k_w_per_m_k": [0.796, 0.818, 0.883], "by_temperature_w_per_m_k": {"100 K": 0.4, "150 K": 0.563, "200 K": 0.68, "250 K": 0.767, "300 K": 0.832, "400 K": 0.923, "500 K": 0.982, "600 K": 1.02}}, "dielectric_response": {"method": "Perturbation theory in r²SCAN+rVV10 by our DFT code, on a shifted 2×2×2 mesh, with the ions' part from the harmonic modes at Γ. One soft mode can dominate that part in a cell.", "known_error": "These weren't themselves checked against measurements. In 356 oxide cells both constants were a median 2% above those of a method in VASP, whose static constant erred by about 25% against measured oxides. That one was 1.6 to 1.8 times too high for five of nine films with much La or Zr, and only 0.4 to 0.6 of the four highest measured constants, those of Nb₂O₅, SrTa₂O₆, LaLuO₃ and a bismuth borate.", "electronic_dielectric_constant": 2.26, "static_dielectric_constant": 4.24, "mean_born_charges_e": {"Al": 2.61, "B": 2.14, "N": -1.91, "O": -1.63, "Si": 3.3}}, "notes_on_the_results": {"caution": ["In this cell, as last relaxed in r²SCAN+rVV10 by our DFT code, boron has only two neighbours within 2 Å at 1 of 11 sites. The learned potential's fast quench often leaves such atoms, which a real glass needn't have. In r²SCAN+rVV10, cells with them typically have a harmonic mode at 1,800 to 2,100 cm⁻¹, which cells without them lack."]}, "run_times": ["r²SCAN+rVV10 relaxation, perturbation theory with a field and Allen–Feldman sums in our DFT code (96 atoms): 425 s on 16 vCPUs (AMD EPYC)."]}